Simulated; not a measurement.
{"fragment": "CNH2", "formula": "CH2N", "face": "NiAl(100)", "about": "Part of a network of reactions for the thermal atomic layer deposition of NiAl on itself. The slab was cut from the crystal at rev-vdW-DF2's lattice (a = 2.881 Å), and is 8.6 Å thick, with its lowest 57% of atoms held and Al outermost. In rev-vdW-DF2 its surface energy is 26% above that of the lowest face that was tried, (110), at chemical potentials midway between those of the film's equilibria with its two neighbouring solids. In rev-vdW-DF2's tests of this slab with Cl, CO and an adatom, a finer k-mesh than the energies' moved an energy of adsorption by up to 0.02 eV (1.4%), a wider cell (where the site was the same) by 0.007 eV (0.4%), and more held layers by 0.03 eV (1.9%), where the percentages are of those energies' mean size.", "method": "Plane-wave PAW DFT. rev-vdW-DF2 made the structures and vibrations, from starts that learned potentials proposed, and r²SCAN+rVV10, optB88-vdW and RPBE are single points on those structures. optB88-vdW is close kin to rev-vdW-DF2, so their agreement shows little, and RPBE has no dispersion, so it binds large fragments too weakly. A star marks what is adsorbed. Each fragment is alone in its cell on a clean face, where a film that grows is crowded and rough. Energies are electronic, with no zero-point energy unless they say so. The slab is Al48Ni36, with its lowest 48 atoms held, in a cell of 1.00 nm² by 25 Å, with a dipole correction. Its k-mesh is 2×2 shifted for structures and 3×3 shifted for energies, which are extrapolated from a Gaussian smearing of 0.2 eV. Each energy had a search for lower electronic states. rev-vdW-DF2's also tested for a magnet, and the other methods have spin only where it found one. Free molecules and solids were relaxed in rev-vdW-DF2 too, in cells and meshes of their own, and each method has one cutoff for them and the slab. Atoms count as bonded within 1.22 times the sum of their covalent radii plus 0.1 Å, and hollows of different stacking aren't told apart. Wavenumbers are with the slab held still, so by the reduced mass the stretch of a bond to one of its atoms is too low, by up to about half where that atom is much the lighter.", "search": "The learned potential PET-MAD relaxed 40 starts, which were made by docking it at random sites. It then tried 16 changes to the lowest. Another learned potential relaxed 96 more starts. DFT relaxed 3 of the proposed structures.", "known_errors": ["Against 9 binding energies of H, O and small molecules on Ru, Rh and Ir, derived from measurements, the mean absolute error was 0.33 eV (29% of the mean size) in rev-vdW-DF2, 0.49 (43%) in r²SCAN+rVV10, 0.33 (29%) in optB88-vdW and 0.29 (25%) in RPBE. In rev-vdW-DF2, all of them were too strong. RPBE's error is mostly that of NH₃ and two alkanes, which it binds too weakly or not at all. In rev-vdW-DF2, 7 differences between them of over 0.2 eV (0.61 on average) were 25% off, and 100% had the right sign. So rev-vdW-DF2 missed our pass mark (0.2 eV and 25%, with differences under 50% off and 85% right in sign). Trends between faces are barely tested. No measured case had a halogen, a precursor or a large ligand, or was on Mo or a compound.", "A random 75 early fragments were searched again, about three times as hard and from another seed. In rev-vdW-DF2 that found a state over 0.1 eV lower (3% of a mean formation energy) in 6 of them, by at most 0.8 eV. The larger ones among them had had about 50 to 65 starts on PET-MAD, where later ones have 112."], "first_starts_that_became_something_else_on_PET-MAD": {"CHNH*": 1}, "formation_energy_eV": {"reaction": "CH4(g) + NH3(g) → CNH2* + 2.5 H2(g)", "rev-vdW-DF2": 1.34, "r²SCAN+rVV10": 1.43, "optB88-vdW": 1.32, "RPBE": 2.1, "range": "0.78 eV, 50% of their mean size (0.11 eV without RPBE)", "signs": "agree"}, "in_rev-vdW-DF2": {"bonded": "C to 4 Al and 1 Ni; N to 1 Al", "bonds_to_the_slab_Å": {"C1–Al(s)": [2.01, 2.15, 2.15, 2.37], "C1–Ni(s)": [2.23], "N2–Al(s)": [2.0]}, "own_bonds_Å": {"C1–N2": 1.52, "N2–H3": 1.03, "N2–H4": 1.03}, "bader_charge_e": -2.04, "bader_charges_e": {"C1": -1.58, "N2": -1.2, "H3": 0.37, "H4": 0.37}, "work_function_eV": {"clean": 4.22, "with_it": 3.72}, "d_band_centre_of_the_bonded_atoms_when_clean_eV": -1.98, "largest_move_of_a_slab_atom_Å": 0.19, "poses_and_their_eV_above_it_on_the_structures_mesh": [["C to 4 Al and 1 Ni; N to 1 Al", 0.0], ["C to 2 Al", 0.12], ["C to 4 Al", 0.23]], "structure_Å": "C1 0.00 0.00 0.71; N2 -0.23 1.16 1.67; H3 -1.06 1.05 2.26; H4 0.57 1.38 2.26; Ni(s) -0.06 0.25 -1.50; Al(s) 1.94 0.44 -0.10; Al(s) -1.96 -0.36 -0.10; Al(s) 0.38 -1.87 0.05; Al(s) -0.44 2.21 -0.03"}, "run_times": ["a search for a fragment's poses with the learned potential PET-MAD (88 atoms): 194 s on 16 vCPUs (Intel Xeon).", "relaxations with a learned potential, and not DFT (88 atoms): 12 s on one shared H100.", "rev-vdW-DF2 relaxation of a slab, 4 runs (84 to 88 atoms): 53 to 183 s each on 16 vCPUs (AMD EPYC, Intel Xeon).", "rev-vdW-DF2 single point on a slab, with a search for lower electronic states, 3 runs (84 to 88 atoms): 25 to 516 s each on 16 vCPUs (AMD EPYC, Intel Xeon).", "r²SCAN+rVV10 single point on a slab, with a search for lower electronic states, 2 runs (84 to 88 atoms): 112 to 214 s each on 16 vCPUs (AMD EPYC, Intel Xeon).", "optB88-vdW single point on a slab, with a search for lower electronic states, 2 runs (84 to 88 atoms): 37 to 71 s each on 16 vCPUs (AMD EPYC, Intel Xeon).", "RPBE single point on a slab, with a search for lower electronic states, 2 runs (84 to 88 atoms): 52 to 58 s each on 16 vCPUs (Intel Xeon).", "rev-vdW-DF2 force constants of an adsorbate by finite differences in the DFT code (88 atoms): 294 s on 16 vCPUs (AMD EPYC)."]}